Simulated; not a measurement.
{"reaction": "LaCl2Br → LaCl2 + Br", "what": "Loss of Br from bromodichlorolanthanum as a radical, in the gas", "about": "Each species is calculated as one uncharged molecule in vacuum, in its lowest form found, whatever its form in a real solid, liquid or vapour. Molecules are chosen to fill series, and some have never been made.", "series": ["Loss of Br from MCl2Br as a radical, in the gas", "Loss of X from LaCl2X as a radical, in the gas", "Loss of Br from LaBrZ2 as a radical, in the gas"], "method": {"program": "The DFT code, in Gaussian basis sets, with all electrons and scalar relativity (X2C).", "structures": "Shapes, conformers and spins were searched with the learned potential OrbMol-v2. The lowest few of each spin were then relaxed in PBE0-D3(BJ), which also gave the harmonic vibrations. That used x2c-TZVPPall on C and H, and the energies' basis on other atoms.", "energies": "Single points on those structures, each with a search for lower electronic states, in x2c-TZVPPall (quadruple zeta from K on) with added diffuse functions, and with no counterpoise correction. Open shells are unrestricted, and so is a singlet where that lowers it. Each species has the spin that is lowest in ωB97M-V, which is the main method. ωB97M(2) is a double hybrid. Its second-order term can fail badly for a partly filled d shell, above all in the first row.", "CCSD(T)": "On restricted Hartree–Fock orbitals, in x2c-TZVPPall, plus MP2's change on going to x2c-QZVPPall with added diffuse functions. Hf to Hg instead have cc-pwCVTZ-PP and cc-pwCVQZ-PP, with core potentials. The valence is correlated, with any shells just under it, and the rest is frozen. It isn't extrapolated to a complete basis.", "thermal_terms": "An ideal gas at 1 bar, of rigid rotors with PBE0-D3(BJ)'s unscaled harmonic vibrations. The entropy of modes under about 100 cm⁻¹ is damped by Grimme's formula. Only one conformer counts, so entropies and free energies of floppy molecules are rough. All the methods share these terms, and the spin–orbit shift.", "charges_and_bond_orders": "Intrinsic charges and spin populations come from the DFT code's own form of intrinsic atomic orbitals, and bond orders are Wiberg–Mayer indices in similar orbitals.", "spin_orbit_coupling": "Its shift is that of self-consistent two-component PBE0, in a triple-zeta basis with spin–orbit core potentials on heavy atoms. A light degenerate radical has its first-order lowering instead, and a free F, Cl or Br atom has its hydride's shift plus that lowering (an atom's from the DFT code's built-in PBE atom)."}, "check_against_measurements": "This reaction counts as unchecked, as the check had too few cases like it. On 30 measured transition metals' bond enthalpies (nearly all to F, Cl or methyl, and none of them to Zr or Hf), ωB97M-V is off by a mean of 18 kJ/mol (4.8%), and passes the marks that were set beforehand.", "check_of_the_search": "Of 139 random reactions that were searched again, with 2.5 times the effort and other random starts, 0 of 263 species and 2 of 32 saddles came out over 4 kJ/mol lower. The largest fall in a barrier was 41 kJ/mol (13%). The reaction enthalpies moved by a mean of 0.1 kJ/mol (0.04%). That leaves out 1 whose repeat hadn't ended.", "products_less_reactants": {"enthalpy_at_298_K_kJ_per_mol": {"ωB97M-V": 454.3, "PBE0-D3(BJ)": 449.9, "r²SCAN-D4": 454.7, "ωB97M(2)": 452.6, "CCSD(T)": 449.4}, "agreement": "The 5 values agree on its sign. They span 5 kJ/mol, or 1% of ωB97M-V's.", "its_parts_kJ_per_mol": {"ωB97M-V electronic energy": 471.3, "spin–orbit shift": -15.5, "PBE0-D3(BJ) zero-point energy": -1.8, "heating to 298 K": 0.3}, "PBE0-D3(BJ)_entropy_at_298_K_J_per_mol_K": 121, "ωB97M-V_Gibbs_energy_at_1_bar_kJ_per_mol": {"298 K": 418, "500 K": 392, "700 K": 365}, "D3(BJ)_dispersion's_part_of_PBE0's_value_kJ_per_mol": 2.9}, "the_broken_bond_in_PBE0-D3(BJ)": {"ligand": "Br", "distances_Å": {"La–Br": 2.735}, "bond_order": 1.02, "relaxed_force_constant_N_per_m": 137, "ligand's_intrinsic_charge_e": -0.39, "ligand's_Bader_charge_e": -0.69, "electronic_energy_to_part_the_unrelaxed_fragments_kJ_per_mol": 466, "their_relaxation_afterwards_kJ_per_mol": {"the rest": -1, "the ligand": 0}}, "ceilings_on_the_rate": {"method": "A rough ceiling, as no path was searched: the equilibrium constant, times the rate at which the two products would rejoin if every collision of hard spheres 5 Å across did so, and at most kT/h. A barrier to rejoining, a change of spin or the need to line up makes the real rate lower, perhaps by powers of ten. It's the forward rate alone, in the high-pressure limit, so a small molecule at a reactor's pressure can be far slower, and a surface far faster. The rates aren't checked against measurements, and an error of 10 kJ/mol changes one 8-fold at 300 °C. The methods share their entropies, whose error can be tenfold too, and isn't in the spread.", "200 °C": {"log10_of_the_rate_per_s": {"ωB97M-V": -34.0, "PBE0-D3(BJ)": -33.5, "r²SCAN-D4": -34.0, "ωB97M(2)": -33.8, "CCSD(T)": -33.4}, "spread_across_methods_in_powers_of_ten": 0.6, "in_ωB97M-V": {"set_by": "the products' parting", "ΔH_kJ_per_mol": 454, "log10_of_the_prefactor_of_exp(−ΔH/RT)_per_s": 16.1}}, "300 °C": {"log10_of_the_rate_per_s": {"ωB97M-V": -25.2, "PBE0-D3(BJ)": -24.8, "r²SCAN-D4": -25.2, "ωB97M(2)": -25.0, "CCSD(T)": -24.7}, "spread_across_methods_in_powers_of_ten": 0.5, "in_ωB97M-V": {"set_by": "the products' parting", "ΔH_kJ_per_mol": 453, "log10_of_the_prefactor_of_exp(−ΔH/RT)_per_s": 16.1}}, "400 °C": {"log10_of_the_rate_per_s": {"ωB97M-V": -19.0, "PBE0-D3(BJ)": -18.7, "r²SCAN-D4": -19.0, "ωB97M(2)": -18.9, "CCSD(T)": -18.6}, "spread_across_methods_in_powers_of_ten": 0.4, "in_ωB97M-V": {"set_by": "the products' parting", "ΔH_kJ_per_mol": 453, "log10_of_the_prefactor_of_exp(−ΔH/RT)_per_s": 16.1}}}, "species": [{"species": "LaCl2Br", "name": "bromodichlorolanthanum", "formula": "BrCl2La", "spin": "singlet", "starts_relaxed": {"by the learned potential": 16, "by DFT, until clearly higher": 3}, "in_PBE0-D3(BJ)": {"bonds_to_the_centre": [{"ligand": "Cl", "count": 2, "distances_Å": {"La–Cl": 2.569}, "bond_order": 1.02, "relaxed_force_constant_N_per_m": 161, "ligand's_intrinsic_charge_e": -0.39}, {"ligand": "Br", "count": 1, "distances_Å": {"La–Br": 2.735}, "bond_order": 1.02, "relaxed_force_constant_N_per_m": 137, "ligand's_intrinsic_charge_e": -0.39}], "angles_degrees": {"Br–La–Cl": [120], "Cl–La–Cl": [119]}, "centre's_charge_e": {"intrinsic": 1.17, "Bader": 2.08}, "dipole_moment_D": 1.56, "highest_filled_level_eV": -8.4, "orbital_gap_eV": 5.78, "zero_point_energy_kJ_per_mol": 6.0, "entropy_at_298_K_J_per_mol_K": 371, "strongest_harmonic_infrared_bands_[cm⁻¹,km/mol]": [[221, 42], [319, 74], [327, 144]], "atoms_Å": "La 0.000 0.000 0.000; Cl -0.933 1.685 -1.699; Cl 0.802 0.866 2.281; Br 0.777 -2.481 -0.849"}}, {"species": "LaCl2", "name": "lanthanum dichloride", "formula": "Cl2La", "spin": "doublet", "⟨S²⟩_in_ωB97M-V": 0.751, "starts_relaxed": {"by the learned potential": 8, "by DFT, until clearly higher": 3}, "in_PBE0-D3(BJ)": {"bonds_to_the_centre": [{"ligand": "Cl", "count": 2, "distances_Å": {"La–Cl": 2.543}, "bond_order": 1.11, "relaxed_force_constant_N_per_m": 169, "ligand's_intrinsic_charge_e": -0.36}], "angles_degrees": {"Cl–La–Cl": [116]}, "centre's_charge_e": {"intrinsic": 0.72, "Bader": 1.41}, "centre's_intrinsic_spin_population": 1.02, "dipole_moment_D": 4.86, "highest_filled_level_eV": -4.35, "orbital_gap_eV": 2.19, "zero_point_energy_kJ_per_mol": 4.2, "entropy_at_298_K_J_per_mol_K": 317, "strongest_harmonic_infrared_bands_[cm⁻¹,km/mol]": [[323, 160]], "atoms_Å": "La 0.000 0.000 0.000; Cl -2.368 -0.686 0.623; Cl 1.252 -1.591 -1.539"}}, {"species": "Br", "name": "bromine atom", "formula": "Br", "smiles": "[Br]", "spin": "doublet", "⟨S²⟩_in_ωB97M-V": 0.752}], "run_times": ["search over shapes, conformers and spins, with the learned potential OrbMol-v2, 2 runs (3 to 4 atoms): 11 to 16 s each on 4 vCPUs (AMD EPYC).", "PBE0-D3(BJ) relaxations and vibrations, in the DFT code, 3 runs (1 to 4 atoms): 7 to 520 s each on 4 vCPUs (AMD EPYC, Intel Xeon).", "single points in four functionals, with PBE0's charges and bond orders, in the DFT code, 3 runs (1 to 4 atoms): 12 to 116 s each on 4 vCPUs (AMD EPYC, Intel Xeon).", "PBE0 single points without and with spin–orbit coupling, in the DFT code, 3 runs (2 to 4 atoms): 3 to 23 s each on 4 vCPUs (AMD EPYC).", "CCSD(T) in a triple-zeta basis, and MP2 in a quadruple-zeta one, in the DFT code (4 atoms): 37 s on 16 vCPUs (AMD EPYC).", "CCSD(T) in a triple-zeta basis, and MP2 in a quadruple-zeta one, in the DFT code (3 atoms): 99 s on 8 vCPUs (AMD EPYC).", "CCSD(T) in a triple-zeta basis, and MP2 in a quadruple-zeta one, in the DFT code (1 atoms): 4 s on 4 vCPUs (AMD EPYC).", "PBE0-D3(BJ) single points of the two unrelaxed fragments, in the DFT code (3 atoms): 15 s on 4 vCPUs (AMD EPYC)."]}